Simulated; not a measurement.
{"formula": "VSi2O6", "space_group": "C2/c", "property": "magnetic ground state among collinear orders", "method": {"name": "r²SCAN+U (U = 1 eV on V)", "program": "dft", "known_error": "On oxides and halides with a U in our tests, it told rightly whether a magnet has a net moment or is an antiferromagnet in 158 of 184, missed measured ordered moments by 0.3 μB on average, and gave an order to 10 of 11 that really have none. Its competing phases and elements may have used one too. Put on one zero, their energies agreed within 0.13 meV per atom in nine of ten, but about one magnetic run in fifty ended in another state."}, "notes": ["The moments are spins alone, and a site's is that within a sphere whose radius is about 0.4 of its atom's shortest bond.", "A U can give moments to a compound with one d electron that really has none, as it does the metal SrVO₃, and VO₂, whose ions really pair."], "caution": "Some of these results are doubtful; see the notes after them.", "structure": {"cell": {"a": 9.466, "b": 8.678, "c": 5.3, "beta": 110}, "sites": [["V", "4e", 0, 0.1018, 0.25], ["Si", "8f", 0.1999, 0.415, 0.2479], ["O", "8f", 0.1149, 0.0703, 0.6359], ["O", "8f", 0.1366, 0.2407, 0.2214], ["O", "8f", 0.1406, 0.4929, 0.9556]], "relaxed_in": "r²SCAN+U (U = 1 eV on V)", "starting_structure": "a calculated one from the Alexandria database"}, "values": {"magnetic_order": "ferromagnetic", "kind_of_order_is_decided_in_this_method": false, "net_moment_μB_per_formula_unit": 1.0, "magnetisation_T": 0.11, "site_moments_μB": {"V": 0.79}, "list_of_orders": [{"order": "parallel spins", "energy_meV_per_magnetic_atom": 0}, {"order": "spins opposed in none of the V–V pairs at 3.18 Å and half at 5.24 Å", "energy_meV_per_magnetic_atom": 0.5}, {"order": "spins opposed in none of the V–V pairs at 3.18 Å and all at 5.24 Å", "energy_meV_per_magnetic_atom": 0.8}, {"order": "spins opposed in 1/4 of the V–V pairs at 3.18 Å and 1/4 at 5.24 Å", "energy_meV_per_magnetic_atom": 1.4}, {"order": "spins opposed in all of the V–V pairs at 3.18 Å and half at 5.24 Å", "energy_meV_per_magnetic_atom": 4.1}]}, "ground_state": {"method": "r²SCAN+U", "program": "dft", "energy_above_hull_meV_per_atom": 62}, "notes_on_the_results": {"notes": ["By their coarse meshes of k-points, the list's energies can be several meV off.", "The magnetic order is undecided, since the lowest states are too close to rank with confidence. One of them has opposed spins and no net moment, and the values are for another.", "This is the lowest state found from 12 collinear starts. The list's distances and energies, per V, are from rougher runs with fewer k-points, on the structure relaxed from parallel spins. With the full k-points, and relaxed only where that promised a gain, the best other state lies 0.5 meV per V higher. The gap depends on the order: in r²SCAN+U and on the same k-points, another state, with opposed spins and no net moment, has a gap that is 0.06 eV wider. In the rougher runs, an opposed order at +2.7 meV per V has a gap in r²SCAN+U that is 0.21 eV wider than parallel spins'. The list leaves out further states, from +2.3 up.", "The electrons with a U may settle in several states, and this is the lowest that a search found in this cell."]}}